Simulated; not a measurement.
{"formula": "YMg30CoO32", "space_group": "P4/mmm", "property": "refractive index and optical absorption", "method": {"name": "r²SCAN+U by independent particles, moved to HSE06's gap, without excitons, local fields, phonons or spin–orbit coupling", "program": "dft", "known_error": "We have no test on magnets, and in our tests on 54 other crystals with direct gaps over 1.2 eV, it missed the refractive index measured below the gap by 3% on average."}, "notes": ["In a magnet one shift for all transitions is crude, and those within an ion's own shell, which colour many such crystals, are missing.", "The onsets share the error of HSE06's gap. In our tests on 44 magnetic insulators of 3d metals, HSE06 missed the measured gap, mostly an edge of absorption, by 0.7 eV on average, and was usually too wide.", "The remaining notes are on the crystal's structure and ground state.", "In our tests on oxides, the gap in r²SCAN with a U missed measured ones by 0.5 eV on average, and was about as often too wide as too narrow.", "r²SCAN+U can choose the wrong magnetic order, or give one to a crystal that really has none."], "caution": "Some of these results are doubtful; see the notes after them.", "values": {"refractive_index_at_long_wavelengths": 1.75, "electronic_permittivity": 3.05, "refractive_index_at_589_nm": 1.77, "birefringence_at_long_wavelengths": 0.002, "birefringence_at_589_nm": 0.002, "abbe_number": null, "onset_of_direct_absorption_at_1_per_μm_eV": 3.87, "onset_above_band_gap_eV": 1.56, "onset_of_direct_absorption_at_10_per_μm_eV": 6.29, "direct_absorption_at_589_nm_per_μm": 0, "efficiency_of_an_ideal_solar_cell_0.5_μm_thick_by_direct_absorption_percent": 0.2}, "structure": {"cell": {"a": 8.482, "c": 8.477}, "sites": [["Y", "1a", 0, 0, 0], ["Mg", "1b", 0, 0, 0.5], ["Mg", "1d", 0.5, 0.5, 0.5], ["Mg", "2e", 0, 0.5, 0.5], ["Mg", "2f", 0, 0.5, 0], ["Mg", "4j", 0.2597, 0.2597, 0], ["Mg", "4k", 0.2519, 0.2519, 0.5], ["Mg", "8s", 0.2575, 0, 0.2556], ["Mg", "8t", 0.2538, 0.5, 0.2484], ["Co", "1c", 0.5, 0.5, 0], ["O", "2g", 0, 0, 0.2597], ["O", "2h", 0.5, 0.5, 0.2626], ["O", "4i", 0, 0.5, 0.2533], ["O", "4l", 0.2583, 0, 0], ["O", "4m", 0.2505, 0, 0.5], ["O", "4n", 0.2385, 0.5, 0], ["O", "4o", 0.2483, 0.5, 0.5], ["O", "8r", 0.2495, 0.2495, 0.2495]], "relaxed_in": "r²SCAN+U (U = 2.3 eV on Co)", "starting_structure": "a calculated one from the Materials Project"}, "ground_state": {"method": "r²SCAN+U", "program": "dft", "energy_above_hull_meV_per_atom": 50, "magnetic_order": "ferromagnetic", "kind_of_order_is_decided_in_this_method": false}, "notes_on_the_results": {"notes": ["Every transition is moved up by 0.35 eV, which makes the least direct gap 2.34 eV, as in HSE06. The band gap in HSE06 is 2.31 eV, and without phonons nothing is absorbed between the two. The calculated cell is nearly 32 copies of a smaller one, whose bands it folds together, so the least direct gap here may be an indirect gap of that smaller cell.", "The transition across r²SCAN+U's least direct gap, at Γ in this cell's folded zone, is forbidden or nearly so: its Kane energy 2|p|²/m is under 0.01 eV. No transition at that point up to 3.0 eV higher has a mean Kane energy of 1 eV.", "Direct absorption that is under 1 per μm, but can still matter in a thick piece, begins at the least direct gap of 2.34 eV.", "Some polarisation reaches 1 per μm at 3.87 eV, but from 4.86 to 5.73 eV none does, and only at 5.76 eV do they all. By axis, it is first reached at 3.87 eV across c and 5.73 eV along c. In between, the strongest absorption falls back to 0.11 per μm, at 4.02 eV.", "Up to 9 eV, the mean ε₂, smoothed by 0.1 eV, has a peak of 2.2 at 8.6 eV.", "The mean index rises by 0.0150 from 656 to 486 nm, for an Abbe number of 51.2, which doesn't count, since the crystal absorbs at or near those wavelengths.", "Sunlight (AM1.5G) offers 8.7 mA/cm² above the band gap of 2.31 eV, of which a film 500 nm thick on a mirror, with no reflection at its front, absorbs 0.1. With only the radiative loss of a perfect absorber with that gap, a film's efficiency would be 0.2%.", "A weaker band lies below the main absorption, and the onset at 1 per μm may be either's.", "The remaining notes are on the crystal's structure and ground state.", "The lowest calculated mixture of competing phases rests on the fitted energy of Co, with which that metal's compounds are usually off by 0.1 eV for each of its atoms, and seldom by over 0.3. Alloys and other metal-rich compounds of Co are left out in r²SCAN+U, and one of them might lower the mixture.", "The magnetic order is undecided, since the lowest states are too close to rank with confidence. The spins lie 8.5 Å or more apart and hardly couple, so they would be paramagnetic at all but the lowest temperatures."]}, "run_times": {"this_property": ["HSE06 single point with band energies (64 atoms, 8 k-points, bands at 3 k-points, spin-polarised): 64 s on 32 vCPUs (Intel Xeon).", "PBEsol+U single point (64 atoms, 4 k-points, spin-polarised): 30 s on 4 vCPUs (Intel Xeon).", "HSE06 single point (64 atoms, 8 k-points, spin-polarised): 1.7 min on 16 vCPUs (Intel Xeon).", "r²SCAN+U single point with independent-particle optics (64 atoms, 128 k-points, 422 bands, k·p interpolation between the k-points, spin-polarised): 4.6 min on 16 vCPUs (Intel Xeon).", "r²SCAN+U single point with independent-particle optics (64 atoms, 128 k-points, 1 k-point for the optics, 92 empty bands, spin-polarised): 3.0 min on 16 vCPUs (Intel Xeon).", "Together these used 3.1 vCPU-hours."]}}